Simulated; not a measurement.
{"formula": "Ni12Ga3Sn", "space_group": "P4/mmm", "property": "magnetocrystalline anisotropy and orbital moments", "method": {"name": "r²SCAN with spin–orbit coupling, in the projected form, by second variation, summed by tetrahedra, without the spins' canting", "program": "dft", "known_error": "On 20 ferromagnetic metals in our tests, given their measured structures and orders, it had the measured easy direction for 16 and the anisotropy constant within a factor of two for 10, but another order can reverse its sign. r²SCAN has no unique form for spins that can tilt. On 60 random magnets with small cells, in the DFT code but with smearing, older PAW data and coarser k-meshes, the spin–orbit part in its multicollinear form, which we trust less, differed from the projected form's by a median of 21%, and had the other sign for 6."}, "notes": ["These values belong to the calculated collinear order, which may well not be the real one, and another order would have others.", "The anisotropy is for 0 K, and includes the dipolar energy. We haven't tested the orbital moments against measurements.", "An element's sites are numbered as they come in the structure."], "caution": "The crystal's structure or ground state is in some doubt; see the notes after the results.", "structure": {"cell": {"a": 3.591, "c": 14.214}, "sites": [["Ni", "1a", 0, 0, 0], ["Ni", "1b", 0, 0, 0.5], ["Ni", "2g", 0, 0, 0.2446], ["Ni", "4i", 0, 0.5, 0.1223], ["Ni", "4i", 0, 0.5, 0.3658], ["Ga", "1c", 0.5, 0.5, 0], ["Ga", "2h", 0.5, 0.5, 0.244], ["Sn", "1d", 0.5, 0.5, 0.5]], "relaxed_in": "r²SCAN", "starting_structure": "a calculated one from the Materials Project"}, "values": {"anisotropy_constant_MJ_per_m3": -0.075, "anisotropy_energy_meV_per_magnetic_atom": -0.0078, "easy_plane_at_right_angles_to": "c", "direction_is_clear_of_the_k_point_error": true, "field_that_turns_it_out_of_the_plane_T": 0.92, "spin_magnetisation_T": 0.2, "orbital_moments_μB": {"spins along c": {"Ni1": 0.019, "Ni2": 0.001, "Ni3": 0.022, "Ni4": 0.024, "Ni5": 0.019}, "spins along a": {"Ni1": 0.024, "Ni2": 0.006, "Ni3": 0.029, "Ni4": 0.021, "Ni5": 0.015}}}, "ground_state": {"method": "r²SCAN", "program": "dft", "energy_above_hull_meV_per_atom": 8, "magnetic_order": "ferromagnetic", "kind_of_order_is_decided_in_this_method": false}, "notes_on_the_results": {"notes": ["Spin–orbit coupling is added to the collinear state by second variation. In r²SCAN the spin moments within atomic spheres are Ni1 0.38, Ni2 0.08, Ni3 0.43, Ni4 0.38, Ni5 0.26, Ga1 −0.03 μB.", "The spins lie in the plane at right angles to c. Along c they cost 0.0078 meV per magnetic atom more, so K = −0.075 MJ/m³, to within about 0.030 from the k-points and how they are summed.", "In meV per magnetic atom, the energy along a less that along c is made of −0.0074 from spin–orbit coupling in second variation with smearing, −0.0002 from removing the smearing and −0.0001 from the dipolar fields between the atoms (without a sample's shape). Half the change in each element's spin–orbit energy is Ni +0.0000, Ga −0.0029, Sn −0.0045. That splits what two elements cause together equally between them, and would add up to the first part if second order were exact.", "Orbital moments are means over a site's atoms, projected on orthogonalised (Löwdin) atomic orbitals, in second variation, and positive where parallel to the atom's spin.", "As a magnet it has no easy axis, and so no magnetic hardness.", "The dipolar part is summed over the spin density of the run without spin–orbit coupling. It leaves out each atom's field on itself, taking an atom to be all the points that lie nearest to it.", "In its projected form, r²SCAN sees the spin density only along the direction that is being tested, so a tilt of the spins away from that direction has no exchange field. Symmetry lets the spins cant when they lie along some of these directions. The projected form leaves out the energy of that canting, which can exceed the whole anisotropy, and reverse its sign.", "The finest k-mesh has 2,904 points. The directions' energies are summed on it by tetrahedra, which have no smearing but converge more slowly with the k-mesh. The density, the spin and orbital moments and the elements' shares have a Gaussian smearing of 0.1 eV. The PAW data and the cutoff, of 528 eV, are the defaults of the DFT code.", "The remaining notes are on the crystal's structure and ground state.", "The magnetic order is undecided, since the lowest states are too close to rank with confidence. DFT often gives a metal weak moments that the real one lacks, so this one's may not be real."]}, "run_times": {"this_property": ["r²SCAN single point (16 atoms, 363 k-points, spin-polarised): 72 s on 8 vCPUs (Intel Xeon).", "NumPy and SciPy, dipolar sum over the spin density: 14 s on 8 vCPUs (Intel Xeon).", "r²SCAN single point with force-theorem magnetic anisotropy, continued from the converged state (16 atoms, 363 k-points, 2,904-point k-mesh for the non-self-consistent bands, spin-polarised): 14 min on 8 vCPUs (Intel Xeon).", "Together these used 2.0 vCPU-hours."]}}